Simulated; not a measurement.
{"formula": "Li2Fe(AsO4)(CO3)", "space_group": "P2_1/m", "property": "band gap", "method": {"name": "HSE06, without phonons or spin–orbit coupling", "program": "dft", "known_error": "In our tests on 44 magnetic insulators of 3d metals, HSE06 missed the measured gap, mostly an edge of absorption, by 0.7 eV on average, and was usually too wide."}, "notes": ["Whether the gap is direct is judged in the zone of the magnetic cell, which is twice as large as the crystal's primitive cell and folds its bands.", "Excitations within a partly filled d shell can absorb light far below this gap.", "The remaining notes are on the crystal's structure and ground state.", "r²SCAN+U can choose the wrong magnetic order, or give one to a crystal that really has none."], "structure": {"cell": {"a": 5.061, "b": 6.53, "c": 8.529, "beta": 93.19}, "sites": [["Li", "4f", 0.2074, 0.0138, 0.2946], ["Fe", "2e", 0.7853, 0.25, 0.1561], ["C", "2e", 0.7398, 0.25, 0.4476], ["As", "2e", 0.2773, 0.25, 0.9196], ["O", "2e", 0.1695, 0.25, 0.104], ["O", "2e", 0.5421, 0.25, 0.3421], ["O", "2e", 0.6125, 0.25, 0.9454], ["O", "2e", 0.707, 0.25, 0.5924], ["O", "2e", 0.9722, 0.25, 0.3898], ["O", "4f", 0.1691, 0.0469, 0.8157]], "relaxed_in": "r²SCAN+U (U = 2.5 eV on Fe)", "starting_structure": "a calculated one from the Materials Project"}, "values": {"band_gap_eV": 3.65, "gap_type": "indirect", "least_direct_gap_eV": 3.71, "sizes_of_the_largest_moments_within_atomic_spheres_μB": {"Fe": 4.0, "O": 0.1}}, "ground_state": {"method": "r²SCAN+U", "program": "dft", "energy_above_hull_meV_per_atom": 41, "band_gap_eV": 2.54, "magnetic_order": "antiferromagnetic"}, "run_times": {"this_property": ["HSE06 single point with band energies (48 atoms, 12 k-points, bands at 4 k-points, spin-polarised): 71 s on 32 vCPUs (AMD EPYC)."]}}